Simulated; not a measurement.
{"formula": "AlW2MoO8", "space_group": "P2/c", "property": "dielectric response", "method": {"name": "r²SCAN+U (U = 3 eV on W and 2.7 eV on Mo) finite displacements for the vibrations and the Born charges, by forces and Berry phases, and HSE06 perturbation theory for the electronic permittivity, at 0 K, in its magnetic order", "program": "dft", "known_error": "In our tests of this method on magnetic insulators in which HSE06 gave a value, most of them with a U, the electronic permittivity was typically 5% from the measured one (12 crystals, whose mean errors reached 10%), and the static one typically 7% (15, many measured at room temperature, whose mean errors reached 21%), but no tested crystal had a moment on a 4d or 5d metal."}, "notes": ["Perturbation theory here doesn't take r²SCAN with spin, so the electronic permittivity is HSE06's, on the same structure.", "The indices and the reflectance, at normal incidence, hold well below the gap and above the vibrations, and the polarisability is by Clausius and Mossotti's relation. A single permittivity is a mean over directions, and the single index and the reflectance follow from the mean electronic permittivity. The principal indices are listed lowest first, and the birefringence is their spread.", "Tensors have x along a and y in the plane of a and b, and a Born tensor is that of the atom at its site's listed position, with a row for each direction of the field. An element's sites are numbered in the structure's order.", "The listed frequencies are harmonic, at Γ and transverse, with each degenerate set given once. Stability away from Γ wasn't calculated.", "The values leave out spin–orbit coupling.", "The remaining notes are on the crystal's structure and ground state.", "The gap in r²SCAN+U may be too narrow, but a U on Mo or W can also open a gap in a crystal that is really a metal.", "The magnetic orders were compared without spin–orbit coupling, which is strong on W, and can change which is lowest.", "r²SCAN+U can choose the wrong magnetic order, or give one to a crystal that really has none."], "caution": "The crystal's structure or ground state is in some doubt; see the notes after the results.", "values": {"static_permittivity": 18.2, "electronic_permittivity": 6.11, "ionic_permittivity": 12.1, "refractive_index": 2.47, "principal_refractive_indices": [2.368, 2.519, 2.524], "birefringence": 0.156, "reflectance_below_the_gap": 0.18, "electronic_polarisability_Å3_per_formula_unit": 19.5, "static_permittivity_tensor": [[19.2, 0, -2.4], [0, 18.8, 0], [-2.4, 0, 16.7]], "electronic_permittivity_tensor": [[6.12, 0, -0.34], [0, 6.37, 0], [-0.34, 0, 5.83]], "born_charges_e": [{"site": "Al", "mean": 3.85, "tensor": [[3.74, 0, -0.06], [0, 3.79, 0], [0.26, 0, 4.03]]}, {"site": "W", "mean": 6.11, "tensor": [[6.72, -0.76, -0.84], [-0.11, 6.14, 0.33], [-1.06, 0.81, 5.46]]}, {"site": "Mo", "mean": 3.67, "tensor": [[3.25, 0, -0.03], [0, 3.91, 0], [0.22, 0, 3.84]]}, {"site": "O1", "mean": -2.67, "tensor": [[-3.12, -0.9, -0.43], [-0.53, -2.71, 1.09], [-0.56, 1.19, -2.17]]}, {"site": "O2", "mean": -2.41, "tensor": [[-1.98, -0.06, 0.6], [-0.45, -2.84, 1.51], [0.55, 1.26, -2.39]]}, {"site": "O3", "mean": -2.5, "tensor": [[-2.24, 0.59, 1.17], [0.44, -2.46, -1.25], [1.22, -1.49, -2.81]]}, {"site": "O4", "mean": -2.29, "tensor": [[-2.87, 0.45, -0.45], [0.3, -1.98, -0.45], [-0.4, -0.47, -2.02]]}], "infrared_active_frequencies_cm-1": [106, 106, 158, 186, 208, 231, 252, 270, 284, 295, 301, 317, 325, 360, 365, 378, 392, 404, 452, 465, 478, 512, 517, 534, 554, 566, 597, 608, 641, 653, 754, 778, 818], "permittivity_that_each_adds": [0.05, 0.27, 0.11, 0.29, 0.82, 0.02, 0.03, 0.46, 1.05, 0.07, 0.0, 2.58, 0.92, 0.03, 0.6, 0.1, 0.54, 0.02, 1.16, 0.41, 0.11, 0.56, 0.08, 0.55, 0.22, 0.05, 0.22, 0.41, 0.34, 0.0, 0.03, 0.0, 0.01], "other_optical_frequencies_cm-1": [115, 115, 144, 147, 169, 187, 191, 207, 214, 242, 273, 284, 291, 324, 331, 342, 348, 361, 414, 424, 451, 451, 499, 502, 505, 517, 527, 558, 578, 611, 645, 648, 677, 683, 801, 828], "highest_polar_longitudinal_frequency_cm-1": 824}, "structure": {"cell": {"a": 5.115, "b": 5.579, "c": 10.339, "beta": 118.26}, "sites": [["Al", "2e", 0, 0.166, 0.25], ["W", "4g", 0.2576, 0.3404, 0.0026], ["Mo", "2f", 0.5, 0.8625, 0.25], ["O", "4g", 0.1916, 0.3867, 0.6066], ["O", "4g", 0.1984, 0.1351, 0.1392], ["O", "4g", 0.2546, 0.1167, 0.8688], ["O", "4g", 0.3023, 0.3773, 0.3807]], "relaxed_in": "r²SCAN+U (U = 3 eV on W and 2.7 eV on Mo)", "starting_structure": "a calculated one from the Alexandria database"}, "ground_state": {"method": "r²SCAN+U", "program": "dft", "energy_above_hull_meV_per_atom": 66, "magnetic_order": "antiferromagnetic"}, "notes_on_the_results": {"notes": ["Of the 12.1 that the ions add to the mean permittivity, 2.58 comes from the vibration at 317 cm⁻¹ (kinetic energy 62% O and 34% Al), 1.16 from that at 452 cm⁻¹ (91% O) and 1.05 from that at 284 cm⁻¹ (81% O). The lowest vibration that adds 0.1 or more is at 106 cm⁻¹ (77% W and 18% O), and adds 0.27. The polar vibrations' mean frequency, weighted by what each adds and taken over inverse squares, is 298 cm⁻¹.", "The lowest optical vibration's kinetic energy is 89% W, and the highest one's 98% O.", "The structure's symmetry forbids piezoelectricity.", "For comparison, the crystal was relaxed again and calculated wholly in PBEsol, with a U of 4.38 eV on Mo and 6.2 eV on W. Its volume there is the same. Its gap on the k-mesh is then 1.99 eV. That gives a mean electronic permittivity of 5.60 and a static one of 16.8, with the lowest vibration at 105 cm⁻¹. That relaxation, and any run in PBEsol with phonons or Berry phases, count in this record's times, but not in its values.", "The remaining notes are on the crystal's structure and ground state.", "A U works against bonds between atoms of Mo or W, and favours moments in their place. In this crystal, atoms of Mo or W have moments, and their polyhedra share edges or faces. Not all such neighbours really bond. But if these do, their moments, their couplings and the gap may be false, and a form with shorter bonds may be more stable. An oxide may also seem much more stable than it is: of 36 with such moments, the U lowered the energy above the hull in 28, and by over 100 meV per atom in 11."]}, "run_times": {"this_property": ["r²SCAN+U finite-difference Γ-point phonons with their ground state (48 atoms, 36 k-points, spin-polarised): 47 min on 16 vCPUs (Intel Xeon).", "r²SCAN+U single point with Berry-phase polarisation, 37 runs (48 atoms, 72 k-points, spin-polarised): 38 s to 4.2 min each on 16 vCPUs, summing to 1.8 h.", "HSE06 single point (48 atoms, 8 k-points, spin-polarised): 9.8 min on 16 vCPUs (Intel Xeon).", "HSE06 DFPT permittivity and Born charges with their ground state (48 atoms, 8 k-points, spin-polarised): 87 min on 32 vCPUs (Intel Xeon).", "PBEsol+U single point, 3 runs (48 atoms, spin-polarised): from 15 s (24 k-points) to 42 s (84 k-points) on 16 vCPUs (Intel Xeon), summing to 75 s.", "PBEsol+U search for the lowest filling of the orbitals (48 atoms, 6 k-points, spin-polarised, light settings): 10 min on 4 vCPUs (Intel Xeon).", "PBEsol+U relaxation (48 atoms, 24 k-points, spin-polarised, 7 steps): 52 s on 16 vCPUs (Intel Xeon).", "PBEsol+U single point with band energies, 2 runs (48 atoms, 84 k-points, spin-polarised): 93 s (bands at 76 k-points) and 1.7 min (bands at 31 k-points) on 16 vCPUs (Intel Xeon).", "PBEsol+U DFPT Γ-point phonons, permittivity and Born charges with their ground state (48 atoms, 36 k-points, further k-points of its own for the field's response, spin-polarised): 12 min on 16 vCPUs (Intel Xeon).", "Together these used 95 vCPU-hours."]}}